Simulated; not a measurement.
{"formula": "Ag3UBr2Cl6", "space_group": "C2/m", "property": "band gap", "method": {"name": "HSE06, without phonons or spin–orbit coupling", "program": "dft", "known_error": "We have no test on such magnets, and in our tests on four magnetic dioxides of actinides HSE06 missed the measured gap by 0.3 eV on average."}, "notes": ["The least direct gap is taken within one spin.", "Spin–orbit coupling, which is left out, splits a partly filled f shell, and may change this gap markedly.", "Coordinates of k are in the reciprocal axes of the conventional cell.", "The remaining notes are on the crystal's structure and ground state.", "The ground state's moments on uranium are the spins alone, without the orbital moments that spin–orbit coupling brings. The real moments on uranium, and their order, may be quite different, or they may vanish.", "r²SCAN+U can choose the wrong magnetic order, or give one to a crystal that really has none."], "caution": "The crystal's structure or ground state is in some doubt; see the notes after the results.", "values": {"band_gap_eV": 1.88, "gap_type": "indirect, but nearly direct", "valence_top_at": "zone-boundary point k = (1, 0, −0.5)", "conduction_bottom_at": "zone-boundary point k = (0.5, 0.5, 0)", "least_direct_gap_eV": 1.91, "least_direct_gap_at": "zone-boundary point k = (1, 0, −0.5)", "band_gap_with_spin_orbit_eV": null, "sizes_of_the_largest_moments_within_atomic_spheres_μB": {"U": 1.08}}, "structure": {"cell": {"a": 14.445, "b": 7.806, "c": 6.236, "beta": 100.93}, "sites": [["Ag", "2a", 0, 0, 0], ["Ag", "4f", 0.25, 0.25, 0.5], ["U", "2d", 0, 0.5, 0.5], ["Br", "4i", 0.1683, 0, 0.2464], ["Cl", "4i", 0.3746, 0, 0.7398], ["Cl", "8j", 0.0872, 0.2662, 0.7411]], "relaxed_in": "r²SCAN+U (U = 1 eV on uranium)", "starting_structure": "a calculated one from the Alexandria database"}, "ground_state": {"method": "r²SCAN+U", "program": "dft", "energy_above_hull_meV_per_atom": 34, "band_gap_eV": 0.85, "band_gap_with_spin_orbit_eV": 0.71, "magnetic_order": "ferromagnetic", "kind_of_order_is_decided_in_this_method": false}, "notes_on_the_results": {"notes": ["Both edges belong to the majority spin.", "HSE06 with spin–orbit coupling isn't set up here for magnets. The change that the coupling makes in r²SCAN+U would leave a gap of 1.74 eV, but what it does to this partly filled shell there needn't hold in HSE06.", "The remaining notes are on the crystal's structure and ground state.", "The magnetic order is undecided, since the lowest states are too close to rank with confidence."]}, "run_times": {"this_property": ["HSE06 single point with band energies, 2 runs (12 atoms, 30 k-points, bands at 5 k-points, spin-polarised): 7.1 to 10 min each on 16 vCPUs (Intel Xeon).", "PBEsol+U single point, 2 runs (12 atoms, 9 k-points, spin-polarised): 6 to 16 s each on 4 vCPUs.", "PBEsol+U search for the lowest filling of the orbitals (12 atoms, 9 k-points, spin-polarised, light settings): 2.9 min on 4 vCPUs (Intel Xeon).", "Together these used 4.9 vCPU-hours."]}}